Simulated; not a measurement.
{"formula": "RbMgVCl6", "space_group": "C2", "property": "relaxed structure and formation energy", "method": {"name": "r²SCAN+U+rVV10 (U = 1 eV on V)", "program": "dft", "known_error": "On oxides and halides with a U in our tests, it missed measured formation enthalpies by 0.03 eV per atom and volumes by 2% on average. Its competing phases and elements may have used any of our builds. Put on one zero, their energies agreed within 0.13 meV per atom in nine of ten, but about one magnetic run in fifty ended in another state."}, "notes": ["A learned potential took the relaxation's first steps, and DFT finished it. No distortion of lower symmetry was looked for, except any that an order of spins or orbitals brings, so the crystal may be unstable against one.", "The hull is built from a list of measured and predicted phases of these elements, in the same method. Most of those were relaxed by a learned potential and then loosely by DFT, which in a few left the potential's cell as it was.", "The energies of the metals with a U, and of O₂, F₂ and Cl₂, each have a shift that is fitted to measured formation enthalpies.", "A label such as Cl1 counts that element's sites, in the structure's order.", "The crystal's structure is within 0.1 Å of space group P312.", "The formation energy is relative to bcc Rb, hcp Mg, V's fitted energy and Cl₂'s fitted energy.", "Our list of phases has no other structure of this formula, so none was compared.", "In our tests on five chlorides and bromides, the gap in r²SCAN with a U was up to 1.5 eV too narrow.", "r²SCAN+U+rVV10 can choose the wrong magnetic order, or give one to a crystal that really has none.", "With a U, an order of the d orbitals can distort a crystal far more than it really does."], "caution": "Some of these results are doubtful; see the notes after them.", "values": {"formation_energy_eV_per_atom": -1.896, "energy_above_hull_meV_per_atom": 23, "band_gap_eV": 1.56, "gap_is_direct": false, "least_direct_gap_eV": 1.58, "density_g_per_cm3": 2.47, "volume_Å3_per_atom": 27.94, "magnetic_order": "ferromagnetic", "kind_of_order_is_decided_in_this_method": false, "net_moment_μB_per_formula_unit": 2.0, "dimensions_of_bonding": 3, "is_polar": false, "nearest_neighbours_Å": {"V–Cl": 2.38, "Mg–Cl": 2.48, "Rb–Cl": 3.23}, "neighbours": {"Rb": "6 Cl (4 at 3.23 and 2 at 3.24 Å) [RbCl₆ octahedron, angles 77 to 104°]", "Mg": "6 Cl (4 at 2.48 and 2 at 2.50 Å) [MgCl₆ octahedron, angles 81 to 97°]", "V": "6 Cl (2 at 2.38 and 4 at 2.40 Å) [VCl₆ octahedron, angles 84 to 97°]", "Cl1": "1 V at 2.40 Å, 1 Mg at 2.48 Å and 1 Rb at 3.23 Å", "Cl2": "1 V at 2.38 Å, 1 Mg at 2.50 Å and 1 Rb at 3.24 Å", "Cl3": "1 V at 2.40 Å, 1 Mg at 2.48 Å and 1 Rb at 3.23 Å"}, "shortest_distances_of_other_pairs_Å": {"Mg–V": 3.65}, "lowest_mixture_of_other_formulas": [{"formula": "Rb3V2Cl9", "space_group": "P6_3/mmc", "share_of_atoms": 0.518, "formation_energy_eV_per_atom": -1.888, "structure_is_by_analogy": true}, {"formula": "MgCl2", "space_group": "R-3m", "share_of_atoms": 0.333, "formation_energy_eV_per_atom": -2.155, "structure_is_from": "the Materials Project"}, {"formula": "VCl3", "space_group": "P-1", "share_of_atoms": 0.148, "formation_energy_eV_per_atom": -1.498, "structure_is_from": "the Materials Project"}], "energy_above_that_mixture_meV_per_atom": 23}, "structure": {"cell": {"a": 6.334, "b": 10.97, "c": 7.238, "beta": 90.32}, "sites": [["Rb", "2a", 0, 0, 0], ["Mg", "2b", 0, 0.3332, 0.5], ["V", "2b", 0, 0.6675, 0.5], ["Cl", "4c", 0.1258, 0.5052, 0.6944], ["Cl", "4c", 0.1759, 0.8119, 0.6921], ["Cl", "4c", 0.1914, 0.1805, 0.6909]], "relaxed_in": "r²SCAN+U+rVV10 (U = 1 eV on V)", "before_relaxation": {"source": "a calculated one from the Alexandria database", "space_group": "P312", "cell": {"a": 6.436, "c": 7.391}, "sites": [["Rb", "1a", 0, 0, 0], ["Mg", "1d", "1/3", "2/3", 0.5], ["V", "1f", "2/3", "1/3", 0.5], ["Cl", "6l", 0.3802, 0.0139, 0.3119]]}}, "notes_on_the_results": {"notes": ["Another state ties with parallel spins, which are shown by convention.", "The lowest orders that were compared lie within 1 meV per magnetic atom of each other, so in this method the crystal would order only below about 10 K, if at all, unless other pairs of spins couple more strongly.", "The crystal's relaxation began in space group P312 with 9 atoms in the primitive cell, and didn't keep that symmetry.", "Through its 6 Cl, Mg shares edges with 3 V. Through its 6 Cl, V shares edges with 3 Mg. That count leaves out Rb.", "The magnetic order is undecided, since the lowest states are too close to rank with confidence.", "The gap depends on the order: in r²SCAN+U+rVV10 and on the same k-points, another state, with opposed spins and no net moment, has a gap that is 0.09 eV wider.", "Occupations of the d shells' natural orbitals, out of 1 for each spin, with U = 1 eV on V: V, majority 0.99 × 2, 0.29, 0.27, 0.13 and minority 0.23 × 2, 0.09, 0.07, 0.06.", "The electrons with a U may settle in several states, and this is the lowest that a search found in this cell. The orbitals with a U have less symmetry than the starting structure, and the atoms were free to follow.", "The band gap is indirect, from the zone-boundary point k = (0.5, 0.5, −0.5) to the zone-boundary point k = (0, 1, 0). Both edges of the gap belong to the majority spin. The least direct gap within one spin lies at the zone-boundary point k = (0, 1, 0). Here k is in the reciprocal axes of the conventional cell."]}, "run_times": {"relaxation_and_ground_state": ["The learned potential PET-OMat, first guess at the structure, which DFT may not use (9 atoms): 9 s on 4 vCPUs (AMD EPYC).", "r²SCAN+U+rVV10 single point (9 atoms, 4×4×4 k-mesh, spin-polarised): 32 s on 4 vCPUs (AMD EPYC).", "r²SCAN+U+rVV10 search for the lowest filling of the orbitals, 3 runs (9 atoms, 12 k-points, spin-polarised, light settings): 38 s to 3.5 min each on 4 vCPUs, summing to 6.1 min.", "r²SCAN+U+rVV10 single point, 14 runs (9 atoms): from 8 s (45 k-points, light settings) to 48 s (4×4×4 k-mesh, spin-polarised) on 4 vCPUs, summing to 5.3 min.", "r²SCAN+U+rVV10 single point, 5 runs (18 atoms, 24 k-points, spin-polarised, light settings): 6 to 15 s each on 16 vCPUs, summing to 49 s.", "r²SCAN+U+rVV10 relaxation, 5 runs (spin-polarised): from 13 s (9 atoms, 4×4×4 k-mesh, 6 steps) to 42 s (9 atoms, 144 k-points, 2 steps) on 16 vCPUs, summing to 1.9 min.", "r²SCAN+U+rVV10 single point with band energies, 3 runs (9 atoms, 144 k-points, spin-polarised): from 15 s (bands at 101 k-points) to 22 s (bands at 27 k-points) on 16 vCPUs, summing to 52 s.", "Together these used 1.8 vCPU-hours."]}}